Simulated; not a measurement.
{"formula": "GdYP2", "space_group": "R-3m", "property": "band gap", "method": {"name": "HSE06, without phonons or spin–orbit coupling", "program": "dft", "known_error": "In our tests HSE06 closed several narrow gaps, of up to 0.3 eV, and an optical one of 0.75 eV. A zero can also be false where the real crystal has a lower symmetry."}, "notes": ["The run keeps the crystal's symmetry, so it could miss a gap that needs orbitals or charges to order.", "The remaining notes are on the crystal's structure and ground state.", "r²SCAN can choose the wrong magnetic order in a metal."], "caution": "The crystal's structure or ground state is in some doubt; see the notes after the results.", "structure": {"cell": {"a": 4.039, "c": 19.794}, "sites": [["Gd", "3a", 0, 0, 0], ["Y", "3b", 0, 0, 0.5], ["P", "6c", 0, 0, 0.2493]], "relaxed_in": "r²SCAN", "starting_structure": "a calculated one from the Alexandria database"}, "values": {"band_gap_eV": 0.0}, "ground_state": {"method": "r²SCAN", "program": "dft", "energy_above_hull_meV_per_atom": 0, "band_gap_eV": 0.0, "magnetic_order": "ferromagnetic", "kind_of_order_is_decided_in_this_method": false}, "notes_on_the_results": {"notes": ["Neither spin has a gap at the Fermi level in HSE06.", "The remaining notes are on the crystal's structure and ground state.", "The magnetic order is undecided, since the lowest states are too close to rank with confidence."]}, "run_times": {"this_property": ["HSE06 single point with band energies, 2 runs (4 atoms, 196 k-points, bands at 1 k-point, spin-polarised): 19 to 25 s each on 16 vCPUs (Intel Xeon).", "PBEsol+U single point, 2 runs (4 atoms, 32 k-points, spin-polarised): 6 s each on 4 vCPUs (Intel Xeon).", "PBEsol+U search for the lowest filling of the orbitals (4 atoms, 32 k-points, spin-polarised, light settings): 4 s on 4 vCPUs (Intel Xeon).", "Together these used 13 vCPU-minutes."]}}